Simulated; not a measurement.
{"material": "amorphous Al₄₁Si₂₆Mg₁₉Sr₁₄ oxide", "nominal_atomic_percent": {"Al": 16.63, "Mg": 7.71, "O": 59.43, "Si": 10.55, "Sr": 5.68}, "how_its_cells_were_made": "The learned potential PET-MAD-S 1.6 cooled 6 melts of about 98 atoms (starting temperature 3700 to 4100 K) at 81 to 89 K/ps, with its pressure corrected to DFT's, to 45% of their starting temperature, and then to 300 K in a few ps. VASP, in r²SCAN+rVV10 without spin, then relaxed each glass's atoms and volume at 0 K. Springs kept the hot anions from pairing. So fast a quench leaves more disorder than a real glass has, and the composition may really crystallise or unmix.", "cells": 6, "density": {"method": "The volume that VASP's r²SCAN+rVV10 gave after the learned potential's quench.", "known_error": "It was 4% from the measured density (root mean square) in 45 oxide glasses and dense films.", "g_per_cm3": 3.09}, "thermal_conductivity": {"method": "Calculated by the harmonic theory of Allen and Feldman, in r²SCAN+rVV10 without spin, by our plane-wave PAW DFT code. That relaxed each cell's atoms again at its volume, to 0.003 eV/Å, and found its force constants by perturbation theory, at 500 eV and Γ. They were interpolated to 4×4×4 wavevectors, with the long-ranged forces of the Born charges. A mode's diffusivity sums its couplings to the others by the heat flux, and we gave that sum's delta function a Gaussian's standard deviation of 1.3 to 1.4 meV, which is four spacings of the lower half of the modes. The modes have Bose–Einstein statistics, and the structure is frozen at every temperature. Anharmonicity, the long free paths of sound waves, any electrons' heat and a film's interfaces are left out.", "known_error": "It usually reads low, and it failed its check on films. For about 55 bulk oxide glasses at room temperature, it gave a median 0.8 of the measured value, and 0.65 to 1.1 for eight in ten. About a quarter of those were measured as diffusivities, which we multiplied by our own heat capacities. For 19 oxide and nitride films the median was 0.8 too, but that range was 0.5 to 1.6, and it predicted the changes between one laboratory's films no better than assuming none. In–Zn and In–Ga–Zn oxides read 0.45 to 0.75, and no oxide of Hf or Zr could be checked. Other temperatures are nearly unchecked, and the cold values can be much lower still, as Si₃N₄'s was at 100 K.", "numerical_tests": "In tests on three to fourteen oxide cells each, other k-points, a higher cutoff or HSE06 moved the value at 300 K by under 2%. Twice the atoms moved Al₂O₃'s by 2%, and SiO₂'s by −1 ± 8%. VASP's force constants, with our own sum, agreed within 3% in two cells.", "at_300_k_w_per_m_k": 0.959, "its_standard_error_over_the_cells": 0.02, "by_cell_at_300_k_w_per_m_k": {"1": 0.939, "2": 1.02, "3": 0.956, "4": 1.01, "5": 0.91, "6": 0.92}, "thermal_diffusivity_at_300_k_mm2_per_s": 0.448, "by_temperature_w_per_m_k": {"100 K": 0.454, "150 K": 0.652, "200 K": 0.791, "250 K": 0.889, "300 K": 0.959, "400 K": 1.05, "500 K": 1.1, "600 K": 1.14}}, "minimum_thermal_conductivity": {"method": "Cahill and Pohl's formula, for comparison, with the speeds of sound from Voigt's averages of VASP's r²SCAN+rVV10 elastic constants. For those a learned potential proposed how the ions follow a strain.", "known_error": "For about 75 oxides and nitrides, the value at 300 K was a median 1.0 times the measured one, and 0.7 to 1.6 for eight in ten. Such cells' Young's moduli average about a fifth under the measured ones, so the speeds are probably a tenth low.", "longitudinal_and_transverse_speeds_km_per_s": [6.12, 3.37], "at_300_k_w_per_m_k": 1.1, "at_high_temperature_w_per_m_k": 1.3}, "thermodynamics": {"method": "Our harmonic sums over the same r²SCAN+rVV10 modes of our DFT code, at constant volume.", "known_error": "They weren't checked against measurements. They leave out anharmonicity, expansion, the glass transition and the configurational entropy.", "heat_capacity_j_per_g_k": {"100 K": 0.252, "150 K": 0.397, "200 K": 0.518, "250 K": 0.616, "300 K": 0.693, "400 K": 0.803, "500 K": 0.873, "600 K": 0.917}, "vibrational_entropy_at_300_k_j_per_k_and_mole_of_atoms": 15.9, "zero_point_energy_mev_per_atom": 87.5}, "vibrations": {"method": "Our sums over the same harmonic r²SCAN+rVV10 modes and Allen–Feldman diffusivities of our DFT code, with the cells pooled. A participation ratio is 1 where all atoms share a mode's energy equally.", "known_error": "They weren't checked against measurements. In four cells of various glasses, VASP's wavenumbers agreed within about 5 cm⁻¹ (root mean square). So small a cell describes the lowest band poorly, and overstates a localised mode's participation ratio.", "columns": ["per cent of the modes", "their mean diffusivity in mm²/s", "per cent of the conductivity at 300 K", "their mean participation ratio at Γ", "per cent of the infrared intensity at Γ, by the Born charges of every cell"], "by_wavenumber_per_cm": {"0 to 100": [5.9, 0.751, 14.7, 0.19, 0.8], "100 to 200": [14.2, 0.579, 26.5, 0.39, 2.8], "200 to 300": [14.7, 0.52, 22.8, 0.46, 4.9], "300 to 400": [13.5, 0.449, 16.3, 0.46, 7.9], "400 to 500": [11.8, 0.344, 9.5, 0.44, 9.9], "500 to 600": [9.2, 0.255, 4.6, 0.35, 9.9], "600 to 700": [7.6, 0.207, 2.5, 0.28, 10.0], "700 to 800": [5.7, 0.153, 1.1, 0.19, 9.4], "800 to 900": [5.3, 0.121, 0.6, 0.11, 16.4], "900 to 1000": [7.1, 0.173, 0.9, 0.15, 17.0], "1000 to 1100": [4.5, 0.201, 0.5, 0.11, 10.0], "1100 to 1200": [0.5, 0.101, 0.0, 0.04, 1.0]}}, "dielectric_response": {"method": "Perturbation theory in r²SCAN+rVV10 by our DFT code, on a shifted 2×2×2 mesh, with the ions' part from the harmonic modes at Γ. One soft mode can dominate that part in a cell, so these are medians over every cell.", "known_error": "These weren't themselves checked against measurements. In 356 oxide cells both constants were a median 2% above those of a method in VASP, whose static constant erred by about 25% against measured oxides. That one was 1.6 to 1.8 times too high for five of nine films with much La or Zr, and only 0.4 to 0.6 of the four highest measured constants, those of Nb₂O₅, SrTa₂O₆, LaLuO₃ and a bismuth borate.", "electronic_dielectric_constant": 2.64, "static_dielectric_constant": 7.97, "mean_born_charges_e": {"Al": 2.6, "Mg": 2.01, "O": -1.76, "Si": 2.98, "Sr": 2.43}}, "run_times": ["r²SCAN+rVV10 relaxation, perturbation theory with a field and Allen–Feldman sums in our DFT code, 6 runs (96 to 104 atoms): 403 to 530 s each on 16 vCPUs (AMD EPYC)."]}